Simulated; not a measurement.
{"material": "amorphous Al₄₈Si₃₆P₁₆ oxide", "family": "silicate glasses and oxynitrides", "design": {"base": "Al", "second": "P", "second_percent": 16, "third": "Si", "third_percent": 36, "fourth": null, "fourth_percent": 0, "nitrogen": 0}, "nominal_atomic_percent": {"Al": 16.9, "O": 64.79, "P": 5.63, "Si": 12.68}, "method": "One cell of this glass, which learned potentials quenched from the melt and DFT then relaxed. One cell's values scatter about the glass's. Springs kept the hot anions from pairing. So fast a quench leaves more disorder than a real glass has, and the composition may really crystallise or unmix. VASP then calculated the cells in r²SCAN+rVV10 at one k-point, without spin. A cell counts as relaxed if no force is over 0.15 eV/Å. A learned potential proposes how the ions follow a strain or a field, and directions in which it slides are pinned. That can leave one cell's modulus a fifth too high. The moduli are Voigt's averages, an upper bound. Neighbours are counted within 1.32 times the cation's usual distance to its three nearest anions, and their means are over the cations. The mean bond length averages each kind of bond's median. The formation energy is from the elements' crystals and molecules, whose runs had their own cutoff and k-meshes, with no correction. The electrons' responses are plain r²SCAN's. The spectrum is of independent electrons on a finer mesh, with the empty bands raised by HSE06's shift. Tauc's line is fitted where α is 30,000 to 200,000 per cm, and no gap is given where it ends well below the cells' lowest transitions. The index is at 633 nm, from ε∞ in a finite field, with that spectrum's dispersion.", "check_against_measurements": {"summary": "Against measurements on dense films and bulk glasses of oxides and oxynitrides, this method's mean error, and its root-mean-square error in a change, were: density 1% low and 5% (45 cases); Young's modulus 18% low and 21% (29 cases); index 1% high and 3% (34 cases); dielectric constant κ 3% low and 37% (76 cases); Tauc gap 13% low and 23% (31 cases, and 1 with no value). Over amorphous materials of all sorts, they were 1% high and 2% for 50 bond lengths, and 1% high and 13% for 53 coordination numbers. No formation energy or thermal conductivity was compared.", "properties": {"density": {"bar": "met", "least_change_taken_as_resolved": "12%"}, "Young's modulus": {"bar": "missed, with an error in a change of 21% (23% among films), against a bar of 11% and 64% for predicting no change", "least_change_taken_as_resolved": "26%"}, "refractive index": {"bar": "missed, with an error in a change of 4.1% among films, against a bar of 3.5% and 19% for predicting no change", "least_change_taken_as_resolved": "7%"}, "dielectric constant κ": {"bar": "missed, with an error in a change of 37% (45% among films), against a bar of 15% and 90% for predicting no change", "least_change_taken_as_resolved": "57%"}, "Tauc gap": {"bar": "missed, with an error in a change of 23%, against a bar of 9% and 39% for predicting no change", "least_change_taken_as_resolved": "26%"}, "mean bond length": {"bar": "missed, with an error in a change of 2.7% among films, against a bar of 2% and 22% for predicting no change", "least_change_taken_as_resolved": "4%"}, "mean coordination number": {"bar": "missed, with an error in a change of 13% (15% among films), against a bar of 10% and 69% for predicting no change", "least_change_taken_as_resolved": "17%"}}}, "atoms_in_the_cell": {"Al": 17, "O": 64, "P": 5, "Si": 13}, "density_g_per_cm3": 2.636, "youngs_modulus_gpa": 90.97, "mean_coordination": 4.257, "mean_bond_length_angstrom": 1.695, "formation_energy_ev_per_atom": -2.985, "bulk_modulus_gpa": 55.862, "shear_modulus_gpa": 37.022, "failures": [], "structure_from_the_learned_potential": {"cubic_cell_side_angstrom": 10.843, "positions_angstrom": {"Al": [[2.064, 2.364, 4.68], [4.186, 4.543, 1.947], [2.572, 10.475, 4.881], [1.708, 0.856, 7.642], [9.052, 7.191, 6.045], [10.341, 5.58, 9.683], [8.066, 3.572, 9.629], [6.369, 10.235, 1.983], [5.503, 1.894, 1.319], [10.77, 1.143, 2.462], [7.575, 6.735, 9.314], [8.59, 9.376, 3.59], [3.585, 6.305, 7.532], [5.169, 3.187, 4.31], [2.59, 4.032, 8.773], [9.375, 0.272, 9.231], [0.675, 4.725, 6.688]], "O": [[9.5, 3.864, 4.219], [7.764, 9.004, 2.053], [10.026, 9.437, 9.112], [10.821, 0.882, 8.189], [0.31, 1.824, 4.136], [8.506, 7.614, 8.026], [2.828, 0.82, 3.581], [4.808, 4.864, 0.38], [3.34, 8.041, 7.668], [9.237, 2.491, 8.889], [3.557, 3.16, 4.815], [5.22, 3.2, 2.474], [7.223, 10.545, 3.754], [9.39, 0.695, 0.076], [7.002, 0.928, 1.297], [9.146, 1.707, 2.448], [0.059, 4.389, 8.422], [1.565, 2.6, 8.063], [0.345, 5.748, 3.081], [3.104, 9.699, 1.214], [0.586, 8.067, 1.894], [1.655, 9.244, 4.081], [4.268, 5.867, 3.023], [1.144, 4.121, 5.007], [4.769, 0.469, 2.103], [10.374, 5.827, 5.745], [5.046, 6.042, 6.627], [4.827, 8.46, 2.661], [2.832, 10.44, 8.163], [6.102, 1.85, 4.781], [4.086, 3.167, 8.463], [8.001, 3.047, 0.41], [7.557, 6.111, 6.234], [8.057, 7.603, 10.698], [5.881, 6.514, 9.357], [1.995, 3.557, 10.407], [3.807, 9.777, 5.934], [8.707, 8.118, 4.681], [9.129, 6.81, 2.087], [1.952, 0.949, 5.924], [6.105, 4.581, 4.896], [1.213, 10.806, 1.972], [10.369, 8.336, 6.796], [3.471, 5.674, 9.197], [2.541, 3.905, 1.964], [7.707, 10.804, 8.76], [5.202, 2.081, 10.44], [10.791, 7.084, 8.918], [5.707, 9.442, 0.508], [8.689, 1.384, 5.223], [10.365, 2.945, 6.486], [2.888, 1.652, 0.947], [2.269, 5.146, 7.255], [5.243, 9.622, 8.014], [5.526, 1.294, 8.075], [6.559, 6.669, 1.961], [6.873, 10.691, 6.3], [0.09, 5.781, 0.442], [0.586, 2.485, 1.383], [8.591, 5.25, 9.481], [6.535, 3.451, 8.801], [10.13, 10.108, 3.153], [5.979, 7.08, 4.582], [4.001, 7.384, 0.266]], "P": [[5.338, 2.528, 8.999], [6.183, 5.91, 5.611], [1.957, 2.932, 0.944], [9.983, 8.206, 8.258], [3.799, 9.473, 7.436]], "Si": [[3.05, 0.327, 1.977], [10.698, 6.607, 1.789], [7.184, 0.757, 4.999], [10.658, 2.621, 8.108], [10.717, 4.938, 4.346], [5.392, 6.98, 3.055], [7.844, 7.503, 1.41], [0.731, 9.41, 2.781], [6.437, 10.798, 7.836], [4.627, 6.125, 10.277], [9.845, 2.448, 4.957], [4.391, 8.737, 1.044], [8.463, 1.629, 1.01]]}}, "structure_relaxed_by_dft": {"cubic_cell_side_angstrom": 10.805, "positions_angstrom": {"Al": [[2.056, 2.346, 4.676], [4.155, 4.548, 1.958], [2.574, 10.434, 4.864], [1.693, 0.829, 7.625], [9.029, 7.172, 6.039], [10.328, 5.554, 9.639], [8.039, 3.563, 9.6], [6.334, 10.199, 1.984], [5.464, 1.895, 1.316], [10.714, 1.129, 2.448], [7.558, 6.706, 9.258], [8.557, 9.348, 3.576], [3.566, 6.262, 7.49], [5.153, 3.174, 4.306], [2.567, 4.011, 8.74], [9.339, 0.285, 9.233], [0.665, 4.691, 6.663]], "O": [[9.454, 3.856, 4.2], [7.736, 8.969, 2.043], [9.985, 9.406, 9.109], [10.775, 0.852, 8.162], [0.316, 1.811, 4.114], [8.497, 7.589, 7.979], [2.813, 0.822, 3.57], [4.778, 4.84, 0.385], [3.324, 7.993, 7.63], [9.208, 2.456, 8.889], [3.544, 3.148, 4.813], [5.182, 3.198, 2.476], [7.182, 10.499, 3.746], [9.369, 0.699, 0.128], [6.967, 0.942, 1.319], [9.098, 1.723, 2.485], [0.061, 4.361, 8.391], [1.561, 2.569, 8.044], [0.361, 5.739, 3.075], [3.092, 9.68, 1.167], [0.583, 8.042, 1.857], [1.673, 9.199, 4.048], [4.21, 5.906, 2.996], [1.132, 4.091, 4.985], [4.744, 0.468, 2.103], [10.33, 5.807, 5.735], [5.024, 6.006, 6.588], [4.848, 8.488, 2.623], [2.825, 10.384, 8.14], [6.084, 1.847, 4.799], [4.072, 3.165, 8.442], [7.972, 3.064, 0.428], [7.526, 6.096, 6.207], [8.035, 7.579, 10.641], [5.869, 6.463, 9.303], [1.96, 3.548, 10.367], [3.808, 9.739, 5.917], [8.709, 8.089, 4.662], [9.099, 6.764, 2.066], [1.938, 0.929, 5.908], [6.088, 4.588, 4.832], [1.215, 10.773, 1.952], [10.364, 8.334, 6.785], [3.442, 5.652, 9.162], [2.511, 3.913, 1.957], [7.669, 10.762, 8.774], [5.192, 2.066, 10.399], [10.767, 7.064, 8.891], [5.704, 9.448, 0.464], [8.668, 1.349, 5.217], [10.319, 2.929, 6.463], [2.881, 1.672, 0.947], [2.255, 5.11, 7.218], [5.224, 9.557, 8.002], [5.485, 1.271, 8.044], [6.529, 6.644, 1.946], [6.857, 10.625, 6.297], [0.119, 5.732, 0.436], [0.569, 2.476, 1.385], [8.576, 5.231, 9.435], [6.524, 3.413, 8.754], [10.094, 10.084, 3.122], [5.951, 7.083, 4.564], [4.005, 7.373, 0.239]], "P": [[5.317, 2.51, 8.959], [6.16, 5.899, 5.575], [1.933, 2.936, 0.942], [9.968, 8.192, 8.24], [3.788, 9.419, 7.413]], "Si": [[3.028, 0.332, 1.961], [10.671, 6.572, 1.772], [7.157, 0.741, 5.001], [10.618, 2.593, 8.081], [10.676, 4.926, 4.33], [5.365, 6.991, 3.036], [7.82, 7.471, 1.392], [0.733, 9.375, 2.757], [6.41, 10.737, 7.832], [4.61, 6.093, 10.228], [9.806, 2.431, 4.927], [4.391, 8.736, 0.994], [8.422, 1.645, 1.042]]}}, "run_times": ["melt and quench on the learned potential PET-MAD-S 1.6 (with VASP's single points, to correct its pressure), 6 runs (97 to 99 atoms): 7,129 to 7,896 s each on 4 vCPUs (AMD EPYC).", "r²SCAN+rVV10 relaxation in VASP, 6 runs (97 to 99 atoms): 225 to 375 s each on 16 vCPUs (AMD EPYC, Intel Xeon).", "r²SCAN response to a field in VASP, 4 runs (97 to 99 atoms): 854 to 1,425 s each on 16 vCPUs (AMD EPYC, Intel Xeon).", "r²SCAN response to a field in VASP (again, by damped steps, as the Born charges had missed their sum rule), with no result: 2,753 s on 16 vCPUs (AMD EPYC).", "r²SCAN+rVV10 force constants in VASP, 4 runs (97 to 99 atoms): 563 to 688 s each on 16 vCPUs (AMD EPYC).", "r²SCAN+rVV10 elastic constants in VASP, 6 runs (97 to 99 atoms): 648 to 1,205 s each on 16 vCPUs (AMD EPYC, Intel Xeon).", "HSE06 levels in VASP, 4 runs (97 to 99 atoms): 104 to 524 s each on 16 vCPUs (AMD EPYC).", "r²SCAN optical spectrum in VASP, 4 runs (97 to 99 atoms): 516 to 707 s each on 16 vCPUs (AMD EPYC).", "r²SCAN response to a field in VASP (again, by damped steps, as the Born charges had missed their sum rule) (97 atoms): 1,667 s on 16 vCPUs (AMD EPYC)."]}